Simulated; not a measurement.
{"formula": "Ba4CaCu2O6(CO3)", "space_group": "Amm2", "property": "Seebeck coefficient against doping and temperature", "of": {"carriers": "holes"}, "method": {"name": "Boltzmann equation at a constant relaxation time, on r²SCAN's bands with spin–orbit coupling", "program": "The DFT code and BoltzTraP2 26.3.1", "known_error": "In our tests on 18 doped crystals with gaps under 1 eV in r²SCAN, it missed 76 measured coefficients by 24 μV/K in the median, and nine in ten by under 100."}, "notes": ["BoltzTraP2 interpolated the bands from 144 k-points that symmetry leaves distinct, and misses further points near the edges by about 1 meV.", "The undoped values hang on the gap, and the coefficient above all on the assumption that electrons and holes have the same relaxation time. At 300 K they hold only for a perfect crystal, since a real one's defects can outnumber so few carriers. At 300 K the coefficient can be tens of μV/K off, since the sums count no state over 18 kT from the Fermi level.", "Each mass is that of one parabolic band with as many holes and the same conductivity or Seebeck coefficient. Those are of the holes alone, and count the undoped crystal's own among them.", "While one sign of carrier conducts, the coefficient depends on how the relaxation time changes with energy, and not on its length. The second set of values has scattering in proportion to the density of states, which in doped crystals missed measurements by more, nearly always falling short, and sometimes had the wrong sign.", "Doping only moves the Fermi level in the static crystal's bands, which is crude at 10²¹ per cm³. Phonon drag and polarons are left out, and whether the crystal can be so doped or so heated isn't calculated."], "caution": "Some of these results are doubtful; see the notes after them.", "values": {"net_doping_per_cm3": [1e+18, 1e+19, 1e+20, 1e+21], "seebeck_coefficient_microvolt_per_K": {"300 K": [728, 530, 335, 155], "600 K": [-306, 315, 388, 192], "900 K": [-263, -230, 186, 202]}, "seebeck_coefficient_with_scattering_by_density_of_states_microvolt_per_K": {"300 K": [637, 440, 251, 120], "600 K": [-502, -254, 335, 177], "900 K": [-336, -343, -206, 177]}, "seebeck_coefficient_by_axis_microvolt_per_K": {"a": {"300 K": [650, 452, 256, 69], "600 K": [599, 515, 324, 127], "900 K": [452, 446, 356, 166]}, "b": {"300 K": [742, 544, 348, 164], "600 K": [-321, 303, 394, 198], "900 K": [-270, -238, 179, 206]}, "c": {"300 K": [729, 531, 336, 156], "600 K": [-308, 312, 387, 191], "900 K": [-264, -231, 183, 201]}}, "conductivity_over_relaxation_time_1e18_per_ohm_m_s": {"300 K": [0.0052, 0.052, 0.51, 4.6], "600 K": [0.053, 0.053, 0.4, 3.7], "900 K": [0.52, 0.46, 0.44, 3.0]}, "conductivity_over_relaxation_time_by_axis_1e18_per_ohm_m_s": {"a": {"300 K": [0.0014, 0.013, 0.12, 0.71], "600 K": [0.0016, 0.0059, 0.054, 0.4], "900 K": [0.0086, 0.01, 0.036, 0.28]}, "b": {"300 K": [0.0068, 0.068, 0.67, 6.4], "600 K": [0.081, 0.077, 0.57, 5.4], "900 K": [0.81, 0.71, 0.65, 4.5]}, "c": {"300 K": [0.0074, 0.074, 0.72, 6.5], "600 K": [0.077, 0.076, 0.57, 5.3], "900 K": [0.76, 0.67, 0.63, 4.3]}}, "undoped_seebeck_coefficient_microvolt_per_K": {"300 K": -658, "600 K": -367, "900 K": -266}, "undoped_seebeck_coefficient_with_scattering_by_density_of_states_microvolt_per_K": {"300 K": -939, "600 K": -497, "900 K": -335}, "undoped_seebeck_coefficient_by_axis_microvolt_per_K": {"a": {"300 K": 1023, "600 K": 601, "900 K": 452}, "b": {"300 K": -704, "600 K": -379, "900 K": -273}, "c": {"300 K": -664, "600 K": -369, "900 K": -267}}, "undoped_conductivity_over_relaxation_time_1e18_per_ohm_m_s": {"300 K": 0.00013, "600 K": 0.062, "900 K": 0.53}, "undoped_conductivity_over_relaxation_time_by_axis_1e18_per_ohm_m_s": {"a": {"300 K": 5.8e-06, "600 K": 0.0013, "900 K": 0.0084}, "b": {"300 K": 0.00019, "600 K": 0.094, "900 K": 0.82}, "c": {"300 K": 0.00018, "600 K": 0.089, "900 K": 0.77}}, "undoped_carriers_of_each_sign_per_cm3": {"300 K": 3900000000000000.0, "600 K": 2.2e+18, "900 K": 2.3e+19}, "fermi_level_below_the_valence_band_top_eV": {"300 K": [-0.15, -0.09, -0.03, 0.04], "600 K": [-0.31, -0.24, -0.12, 0.01], "900 K": [-0.35, -0.33, -0.23, -0.04]}, "conductivity_mass_in_electron_masses": {"300 K": [5.5, 5.5, 5.6, 6.2], "600 K": [7.1, 7.1, 7.1, 7.6], "900 K": [8.8, 8.8, 8.8, 9.4]}, "seebeck_mass_in_electron_masses": {"300 K": [6.1, 6.2, 6.2, 6.4], "600 K": [4.9, 4.9, 4.9, 4.5], "900 K": [3.7, 3.7, 3.7, 3.4]}, "highest_power_factor_over_relaxation_time_1e10_W_per_m_K2_s": {"300 K": 11, "600 K": 14, "900 K": 12}, "doping_at_that_power_factor_per_cm3": {"300 K": 9e+20, "600 K": 1e+21, "900 K": 1e+21}, "seebeck_coefficient_at_that_power_factor_microvolt_per_K": {"300 K": 164, "600 K": 192, "900 K": 202}, "gap_of_these_bands_eV": 0.55}, "structure": {"cell": {"a": 8.188, "b": 8.032, "c": 8.271}, "sites": [["Ba", "8f", 0.2333, 0.2479, 0], ["Ca", "2a", 0, 0, 0.254], ["Cu", "2a", 0, 0, 0.7512], ["Cu", "2b", 0.5, 0, 0.2672], ["C", "2b", 0.5, 0, 0.7776], ["O", "2a", 0, 0, 0.5295], ["O", "2a", 0, 0, 0.9748], ["O", "2b", 0.5, 0, 0.9342], ["O", "4c", 0.2812, 0, 0.2641], ["O", "4c", 0.3624, 0, 0.702], ["O", "4d", 0, 0.2253, 0.7513]], "relaxed_in": "r²SCAN", "starting_structure": "a calculated one from the Materials Project"}, "ground_state": {"method": "r²SCAN", "program": "dft", "energy_above_hull_meV_per_atom": 0, "magnetic_order": "none"}, "notes_on_the_results": {"notes": ["The undoped crystal's own electrons and holes change the coefficient by 10 μV/K or more up to 10¹⁹ per cm³ at 600 K and up to 10²⁰ at 900 K, and the second set's often at heavier doping and lower temperature too. Those values, of which some even have their sign reversed, hang on the gap, and on giving electrons and holes the same relaxation time. r²SCAN usually makes a gap too narrow. HSE06 gives these bands a gap of 2.09 eV.", "The holes are so heavy that they may hop rather than move in bands, which the calculation assumes.", "The bands have a gap of 0.55 eV, against a gap of 0.57 eV without spin–orbit coupling.", "Within 0.3 eV of their top, the valence bands have maxima at the zone-boundary point k = (0.5, 0, 0) (one valley) and at the zone-boundary point k = (0.5, 0, 0) (one valley, 0.09 eV lower). Here k is in the reciprocal axes of the conventional cell. Valleys with a barrier of under 15 meV between them count as one.", "The values without an axis are for grains of all orientations side by side. It can conduct under 5% as well along a as it does at best, so the coefficient there is of little use, and a few carriers of the other sign can set it.", "The highest power factor is sought among the dopings of 10¹⁷ to 10²¹ per cm³ that give the coefficient the carriers' own sign, and leave the Fermi level within 0.5 eV of the gap. At 600 and 900 K it is still rising at one of those limits.", "The remaining notes are on the crystal's structure and ground state.", "At its size, the gap in r²SCAN is typically 20 to 40% too narrow, by our tests, and can be under half the real one."]}, "run_times": {"this_property": ["r²SCAN+SOC single point with band energies, 3 runs (17 atoms, 72 k-points): from 29 s (bands at 36 k-points) to 73 s (bands at 129 k-points) on 16 vCPUs (AMD EPYC), summing to 2.2 min.", "BoltzTraP2, band interpolation and Boltzmann transport (17 atoms, 10 bands, 144 irreducible k-points): 4 s on 4 vCPUs (Intel Xeon).", "BoltzTraP2, band interpolation and search for valleys (17 atoms, 10 bands, 144 irreducible k-points): 2 s on 4 vCPUs (AMD EPYC).", "Together these used 35 vCPU-minutes."]}}